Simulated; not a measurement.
{"formula": "RbPaNpO6", "space_group": "Imma", "property": "magnetic ground state among collinear orders", "method": {"name": "r²SCAN", "program": "dft", "known_error": "On compounds of Ce, Yb and the actinides in our tests, it told rightly whether a magnet has a net moment or is an antiferromagnet in 29 of 41, and gave moments to 30 of 43 that have no magnetic order."}, "notes": ["The moments are spins alone, and a site's is that within a sphere whose radius is about 0.4 of its atom's shortest bond.", "A label such as O3 counts that element's sites, in the structure's order.", "The values with spin–orbit coupling rest on a further run, with no atom moved and the spins started along c. All the others leave it out. A small change in an actinide's spin doesn't show that the coupling matters little.", "Few compounds of Pa have been made, so a missing competing phase is likelier than usual.", "A partly filled 5f shell has several states in r²SCAN, and a calculation can end in one that is up to 0.1 eV per atom above the lowest, with another gap and another ranking of the magnetic orders.", "The moments on neptunium are the spins alone, without the orbital moment, which opposes the spin and is usually as large or larger. The real moments on neptunium, and their order, may be quite different, or they may vanish.", "r²SCAN puts the filled 5f levels of neptunium too high and the empty ones too low, so the real gap may be much wider than r²SCAN's, as it was by 1.5 to 2 eV in our tests of three dioxides.", "With spin–orbit coupling a gap in r²SCAN is usually too narrow, so it needn't be nearer the real one than the gap without."], "caution": "Some of these results are doubtful; see the notes after them.", "structure": {"cell": {"a": 7.915, "b": 7.938, "c": 11.164}, "sites": [["Rb", "4e", 0, 0.25, 0.6219], ["Pa", "4c", 0.25, 0.25, 0.25], ["Np", "4a", 0, 0, 0], ["O", "4e", 0, 0.25, 0.3223], ["O", "4e", 0, 0.25, 0.9412], ["O", "16j", 0.184, 0.051, 0.123]], "relaxed_in": "r²SCAN", "starting_structure": "a calculated one from the Alexandria database"}, "values": {"magnetic_order": "antiferromagnetic", "kind_of_order_is_decided_in_this_method": true, "net_moment_μB_per_formula_unit": 0.0, "site_moments_μB": {"Np": [1.02, -1.02], "O3": [0.04, -0.04]}, "with_spin_orbit": {"sizes_of_spin_moments_μB": {"Np": 0.95}}, "without_it_on_the_same_k_points": {"sizes_of_spin_moments_μB": {"Np": 1.02}}, "list_of_orders": [{"order": "the ground state's order (spins opposed in all of the Np–Np pairs at 3.97 Å and none at 6.84 Å)", "energy_meV_per_magnetic_atom": -6.5}, {"order": "spins opposed in all of the Np–Np pairs at 3.97 Å and half at 6.84 Å", "energy_meV_per_magnetic_atom": -6.3}, {"order": "spins opposed in all of the Np–Np pairs at 3.97 Å and all at 6.84 Å", "energy_meV_per_magnetic_atom": -6.2}, {"order": "spins opposed in half of the Np–Np pairs at 3.97 Å and half at 6.84 Å", "energy_meV_per_magnetic_atom": -3.1}, {"order": "parallel spins", "energy_meV_per_magnetic_atom": 0}]}, "ground_state": {"method": "r²SCAN", "program": "dft", "energy_above_hull_meV_per_atom": 63}, "notes_on_the_results": {"notes": ["By their coarse meshes of k-points, the list's energies can be several meV off.", "Spins are opposed in all of the Np–Np pairs at 3.97 Å. The spins form alternating (010) layers, 4.0 Å apart. The pairs that O bridges at over 140° are Np–O–Np at 3.97 Å (143°), all opposed.", "This is the lowest state found from eight collinear starts. The list's distances and energies, per Np, are from rougher runs with fewer k-points, on the structure relaxed from parallel spins. With the full k-points, and relaxed only where that promised a gain, this state lies 6.5 meV per Np below parallel spins. Relaxing this order promised next to no gain, so its structure is the one to which the parallel start relaxed. The list leaves out further states, from −0.2 up.", "The ground state's band edges weren't searched for again with spin–orbit coupling, so its gap with that may be too wide."]}}